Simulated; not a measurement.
{"formula": "Rb2MoAs2O9", "space_group": "P-1", "property": "Bader charges", "method": {"name": "r²SCAN, with Bader's analysis of the density", "program": "our DFT code", "known_error": "In our tests on over 100 crystals, our DFT code's and VASP's mean charges of an element differed by 0.01 e in the median, and by about 0.3 e at most, in perchlorates, where our DFT code's match a calculation with all the electrons."}, "notes": ["Sites are numbered by element in the order of the structure's list, and are given only where an element's atoms differ by 0.05 e or more.", "A Bader charge is not an oxidation state: in a salt it's usually smaller, and in an alloy it also counts how the atoms share the space.", "Our own script averages the atoms' charges, and gives any maximum of the density on a bond between two like atoms of a non-metal or metalloid to those atoms.", "The remaining notes are on the crystal's structure and ground state.", "In a wide-gap oxide of Ti, V, Nb, Ta, Mo or W, the gap in r²SCAN is typically 0 to 15% below the measured edge of absorption, by our tests."], "values": {"mean_charges_e": {"Rb": 0.91, "Mo": 2.84, "As": 2.8, "O": -1.14}, "charges_of_unlike_sites_e": {"O1": -1.21, "O2": -1.21, "O3": -0.91, "O4": -0.89, "O5": -1.21, "O6": -1.23, "O7": -1.21, "O8": -1.2, "O9": -1.18}, "mean_basin_volumes_Å3": {"Rb": 26.8, "Mo": 8.9, "As": 7.9, "O": 16.8}}, "structure": {"cell": {"a": 7.638, "b": 7.589, "c": 9.003, "alpha": 70.05, "beta": 76.91, "gamma": 88.49}, "sites": [["Rb", "2i", 0.0723, 0.2618, 0.1588], ["Rb", "2i", 0.1888, 0.3249, 0.6252], ["Mo", "2i", 0.4286, 0.7295, 0.7511], ["As", "2i", 0.314, 0.8506, 0.4028], ["As", "2i", 0.329, 0.6694, 0.1383], ["O", "2i", 0.1114, 0.7488, 0.4788], ["O", "2i", 0.1228, 0.7109, 0.1175], ["O", "2i", 0.2734, 0.5417, 0.8378], ["O", "2i", 0.2941, 0.9166, 0.7273], ["O", "2i", 0.3292, 0.0838, 0.3535], ["O", "2i", 0.3486, 0.4492, 0.2611], ["O", "2i", 0.419, 0.8185, 0.2182], ["O", "2i", 0.4578, 0.7379, 0.5219], ["O", "2i", 0.4862, 0.7215, 0.9582]], "relaxed_in": "r²SCAN", "starting_structure": "a calculated one from the Materials Project"}, "ground_state": {"method": "r²SCAN", "program": "our DFT code", "energy_above_hull_meV_per_atom": 0, "magnetic_order": "none"}, "notes_on_the_results": {"notes": ["The basins leave out 4% of the cell, where the density is under 0.001 electrons per bohr³."]}, "run_times": {"this_property": ["Our DFT code, r²SCAN single point with Bader charges (28 atoms, 96 k-points): 28 s on 16 vCPUs (AMD EPYC)."]}}